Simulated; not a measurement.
{"title": "On FeCl₂(10-14), one Fe atom takes 1 py", "sort": "ligand addition", "process": "A model of a step in thermal atomic layer etching. Materials and reagents are varied systematically, so this pair needn't be a known or workable etch.", "surface": "FeCl₂(10-14). The reacting atom is one of the top Fe atoms, chosen for its low coordination. It starts with 5 Cl as neighbours, of which no Cl is terminal.", "notation": "Each energy is that of its equation's right side less the left, so it's negative where energy is released. What isn't in square brackets is a gas. py is pyridine.", "series": [{"series": "On chlorides, heavier halides and chlorinated surfaces, a metal atom takes 1 py", "what_changes": "the surface", "here": "FeCl₂(10-14)"}, {"series": "On the (10-14) face of a dichloride of the CdCl₂ type, a metal atom takes 1 py", "what_changes": "the compound", "here": "FeCl₂"}, {"series": "On FeCl₂(10-14), one Fe atom takes 1 of a neutral base", "what_changes": "the ligand", "here": "py"}, {"series": "On FeCl₂(10-14), one Fe atom takes one py after another", "what_changes": "their number", "here": 1}], "method": {"slab": "The slab was cut from the crystal, at r²SCAN+rVV10's lattice, as a stoichiometric and nonpolar one whose ending the learned potential PET-MAD chose. Both its sides were relaxed in r²SCAN+rVV10 before its lowest atoms were held. Its ions start in high spin, all parallel. The searches for lower electronic states keep that order, and no Hubbard U is used. For this record DFT relaxed all but the 18 held atoms of the slab's 72 (Fe₂₄Cl₄₈), in a periodic cell of 12.71 by 12.71 Å at 68° (1.50 nm²) that is 27.5 Å high.", "dft": "Plane-wave PAW DFT in our DFT code, with a cutoff of 570 eV (around which the plane waves fade out), the Γ point alone, Gaussian smearing of 0.02 eV and a dipole correction. Each gas is one molecule in a box, at the same cutoff. Structures were converged on r²SCAN+rVV10's own forces, to 0.03 eV/Å unless a doubt says otherwise, by our optimiser, in which a learned potential only chooses the next point. Each energy is then a single point with a search for lower electronic states, magnetic ones included. The values in HSE06-D3(BJ), rev-vdW-DF2 and RPBE are such single points on r²SCAN+rVV10's structures, and not those methods' own minima or saddles. RPBE has no dispersion term, so can put a state that dispersion binds, as it does a large adsorbed molecule, far too high.", "search": "Each changed surface was searched with the potential PET-MAD-S 1.6, learned from r²SCAN without spin, with D3(BJ) added, in 144 to 480 relaxations from random starts, short hot dynamics, ligands placed anew and hops of anions. That potential was shown Mg in place of Fe, and Zn for the reacting atom. The lowest forms were then annealed and ranked again by a second learned potential, for further starts. Only forms in which every ligand is whole and bonded to the reacting atom, and no other metal atom has moved by over 1.6 Å, were counted. Those counts include a deeper search, from new starts and with more moves of anions, for the surface without its Fe atom and 2 Cl. The vacancy was also searched without the limit on moves, which gained 0.1 eV at most. Molecules' shapes and spins were searched with the learned potential OrbMol-v2. DFT relaxed the lowest one or few of each, and its own lowest is given. A lower form may exist.", "crystal": "The bulk crystal is FeCl₂ in the space group C2/m, relaxed in r²SCAN+rVV10, with a 7×7×7 mesh of k-points. It starts as a ferromagnet, and its largest moment in μB ends at 3.7 in HSE06-D3(BJ), 3.6 in RPBE, 3.5 in rev-vdW-DF2 and 3.6 in r²SCAN+rVV10."}, "known_errors": ["This sort of step hasn't been checked against measurements on surfaces.", "A search with twice the effort and another seed led DFT to a form of one of the changed surfaces over 0.1 eV lower in 11 of 46 repeated cases (by up to 1.33 eV). Those repeats were made without any deeper search. On halides, slabs with 1.5 to 2.1 times the atoms changed 12 cases' energies by 0.076 eV on average (2.1% of their mean size), and by at most 0.22. VASP, on the same structures and where it found the same total moments, changed 26 cases' energies by 0.035 eV on average (1.3% of their mean size), and by at most 0.18. A finer k-mesh changed 24 cases' energies by 0.007 eV on average (0.2% of their mean size), and by at most 0.08.", "With two or more ligands on the atom, one search alone can miss a far lower form. ", "Molecules and crystals passed our check of the changes between like cases, against measured or tabulated enthalpies, which include the vibrations that these energies lack. r²SCAN+rVV10's mean errors, with their shares of the enthalpies' mean size, were 0.17 eV (5%) for 19 sublimations of halides, 0.10 eV (9%) for 13 gaseous dimers and adducts, 0.31 eV (33%) for 9 gas reactions that each exchange two to four F for Cl (half of it from InF₃ alone) and 0.33 eV (35%) for 4 reactions that form gaseous acetylacetonates. In the first two groups its values mostly lie above the enthalpies. On r²SCAN+rVV10's structures the four shares were 4, 8, 50 and 52% in HSE06-D3(BJ); 11, 10, 39 and 46% in rev-vdW-DF2; 43, 42, 41 and 53% in RPBE; 4, 5, 35 and 24% in ωB97M-V.", "Energies are electronic ones, extrapolated to no smearing, with no zero-point, thermal or entropy terms and no spin–orbit coupling. They hold for this slab and coverage, and the slab's size wasn't varied for this case.", "These are differences between minima. No barrier was calculated, nor any decomposition of the ligands, and each gas is the one written molecule, though some would condense or form larger ones."], "doubts": ["Some of these results are doubtful; see the notes after them."], "values": [{"quantity": "energy to take up the last ligand", "definition": "[the starting surface] + pyridine → [the surface with 1 py on its Fe atom]", "eV": {"r²SCAN+rVV10": -1.25, "HSE06-D3(BJ)": -1.23, "rev-vdW-DF2": -1.11, "RPBE": -0.51}, "agreement": "The 3 methods with dispersion agree on the sign, and span 0.14 eV, or 11% of r²SCAN+rVV10's value. RPBE, without dispersion, has the same sign as r²SCAN+rVV10."}, {"quantity": "energy for the atom to leave with its ligands", "definition": "[the surface with 1 py on its Fe atom] → [the surface without its Fe atom and 2 Cl] + FeCl₂(py)", "eV": {"r²SCAN+rVV10": 2.17, "HSE06-D3(BJ)": 3.38, "rev-vdW-DF2": 1.28, "RPBE": -0.29}, "agreement": "The 3 methods with dispersion agree on the sign, and span 2.10 eV, or 97% of r²SCAN+rVV10's value. RPBE, without dispersion, has the opposite sign to r²SCAN+rVV10."}, {"quantity": "energy for the atom to leave as its plain halide", "definition": "[the starting surface] → [the surface without its Fe atom and 2 Cl] + FeCl₂", "eV": {"r²SCAN+rVV10": 2.41, "HSE06-D3(BJ)": 3.52, "rev-vdW-DF2": 1.51, "RPBE": 0.19}, "agreement": "The 3 methods with dispersion agree on the sign, and span 2.01 eV, or 83% of r²SCAN+rVV10's value. RPBE, without dispersion, has the same sign as r²SCAN+rVV10."}, {"quantity": "energy of the whole removal from this site", "definition": "[the starting surface] + pyridine → [the surface without its Fe atom and 2 Cl] + FeCl₂(py)", "eV": {"r²SCAN+rVV10": 0.92, "HSE06-D3(BJ)": 2.15, "rev-vdW-DF2": 0.17, "RPBE": -0.79}, "agreement": "The 3 methods with dispersion agree on the sign, and span 1.98 eV, at least twice the size of r²SCAN+rVV10's value. RPBE, without dispersion, has the opposite sign to r²SCAN+rVV10."}, {"quantity": "energy of the whole removal from the bulk crystal", "definition": "[one Fe atom's share of the bulk crystal] + pyridine → FeCl₂(py)", "eV": {"r²SCAN+rVV10": 0.67, "HSE06-D3(BJ)": 0.86, "rev-vdW-DF2": 0.54, "RPBE": -0.3}, "agreement": "The 3 methods with dispersion agree on the sign, and span 0.32 eV, or 48% of r²SCAN+rVV10's value. RPBE, without dispersion, has the opposite sign to r²SCAN+rVV10."}], "notes": ["In RPBE and rev-vdW-DF2 a slab has next to no gap where r²SCAN+rVV10 gives it one, so those values are less sure.", "HSE06-D3(BJ)'s values are less sure, since the program warned of the starting surface, the surface with 1 py on its Fe atom and the surface without its Fe atom and 2 Cl (dispersion reference change).", "D3's coefficients for Fe switch near these structures, by a step of about 0.16 eV for each such atom, so HSE06-D3(BJ)'s values, and any that build on them, are less sure."], "states": {"about": "All of these are r²SCAN+rVV10's, unless a key names another method. An atom's number is its place in the cell, and a bonded neighbour is any atom within about 1.3 times the sum of the covalent radii. Atoms' moments are Hirshfeld's. A slab's gap and edges are those of the whole thin slab at its k-points, surface states and underside included, so they aren't the material's own. Where a molecule has no bound empty level, its LUMO is a state of its box. The dipole is the whole cell's, and is positive where its positive end is on top. Numbers differ from state to state. Positions are those of the reacting atom, its ligands and their bonded neighbours, or of the atoms around a vacancy, with the vacuum along +z.", "each": [{"state": "the starting surface", "formula": "Fe₂₄Cl₄₈", "bonded_neighbours_Å": {"Fe22": "Cl62 2.31, Cl58 2.39, Cl61 2.39, Cl59 2.41, Cl60 2.60"}, "bonds_that_tie_it_to_the_surface_Å": {"Fe22": [2.31, 2.39, 2.39, 2.41, 2.6]}, "bader_charges_e": {"Fe22": 1.3}, "moments_muB": {"cell": 96.0, "Fe22": 3.62, "sizes on the other Fe": "3.60 to 3.62"}, "gap_eV": {"r²SCAN+rVV10": 0.73, "HSE06-D3(BJ)": 3.29}, "band_edges_from_the_vacuum_eV": {"r²SCAN+rVV10": {"highest_filled": -5.53, "lowest_empty": -4.8}, "HSE06-D3(BJ)": {"highest_filled": -7.01, "lowest_empty": -3.72}}, "dipole_e_Å": 0.0, "positions_Å": "Fe22 0.01 0.09 13.73; Cl58 -0.02 -0.10 11.35; Cl59 2.34 -0.48 13.88; Cl60 -0.56 -2.44 13.88; Cl61 0.69 2.32 14.27; Cl62 -2.22 0.36 14.27"}, {"state": "the surface with 1 py on its Fe atom", "formula": "Fe₂₄C₅H₅NCl₄₈", "other_starts_relaxed_by_dft_lie_higher_by_eV": [0.01, 0.11], "bonded_neighbours_Å": {"Fe22": "N73 2.12, Cl62 2.38, Cl61 2.45, Cl59 2.52, Cl58 2.53, Cl60 2.59"}, "bonds_that_tie_it_to_the_surface_Å": {"Fe22": [2.38, 2.45, 2.52, 2.53, 2.59]}, "ligands'_bonds_to_metal_atoms_Å": ["py: N73–Fe22 2.12"], "rise_from_its_starting_place_Å": 0.34, "bader_charges_e": {"Fe22": 1.34, "N73": -1.33, "sum over the ligands": 0.1}, "moments_muB": {"cell": 96.0, "Fe22": 3.63, "sizes on the other Fe": "3.60 to 3.62"}, "gap_eV": {"r²SCAN+rVV10": 0.61, "HSE06-D3(BJ)": 3.08}, "band_edges_from_the_vacuum_eV": {"r²SCAN+rVV10": {"highest_filled": -4.23, "lowest_empty": -3.62}, "HSE06-D3(BJ)": {"highest_filled": -5.62, "lowest_empty": -2.54}}, "dipole_e_Å": 0.98, "positions_Å": "Fe22 0.04 -0.03 14.07; Cl58 0.01 -0.12 11.54; Cl59 2.51 -0.49 13.83; Cl60 -0.63 -2.52 13.90; Cl61 0.70 2.32 14.24; Cl62 -2.30 0.37 14.17; N73 0.31 -0.36 16.15; C74 0.99 -1.41 16.63; C75 1.11 -1.65 17.99; C76 0.52 -0.77 18.88; C77 -0.18 0.32 18.38; C78 -0.26 0.49 17.01; H79 1.44 -2.07 15.90; H80 1.67 -2.52 18.33; H81 0.60 -0.93 19.95; H82 -0.66 1.03 19.04; H83 -0.79 1.33 16.57"}, {"state": "pyridine", "formula": "C₅H₅N", "bader_charges_e": {"N1": -1.24}}, {"state": "the surface without its Fe atom and 2 Cl", "formula": "Fe₂₃Cl₄₆", "other_starts_relaxed_by_dft_lie_higher_by_eV": [0.99], "bonded_neighbours_Å": {"Cl57": "Fe23 2.36, Fe22 2.37", "Cl58": "Fe21 2.25, Fe22 2.45", "Cl59": "Fe14 2.23, Fe23 2.47", "Fe22": "Cl57 2.37, Cl58 2.45, Cl51 2.47, Cl47 2.47, Cl56 2.51, Cl45 2.57", "Fe23": "Cl57 2.36, Cl54 2.46, Cl51 2.47, Cl59 2.47, Cl43 2.53, Cl49 2.56", "Fe21": "Cl58 2.25, Cl63 2.27, Cl56 2.31, Cl55 2.32", "Fe14": "Cl59 2.23, Cl60 2.28, Cl43 2.31, Cl44 2.35"}, "moments_muB": {"cell": 92.0, "sizes on the other Fe": "3.52 to 3.66"}, "gap_eV": {"r²SCAN+rVV10": 0.65, "HSE06-D3(BJ)": 3.09}, "dipole_e_Å": 0.1, "positions_Å": "Fe14 1.84 9.20 13.54; Fe21 8.32 13.50 13.52; Fe22 7.15 11.31 11.53; Fe23 4.30 9.38 11.49; Cl57 4.81 11.68 11.45; Cl58 7.26 11.57 13.97; Cl59 4.03 9.35 13.95"}, {"state": "FeCl₂(py)", "formula": "FeC₅H₅NCl₂", "bonded_neighbours_Å": {"Fe1": "N4 2.07, Cl3 2.16, Cl2 2.16"}, "bader_charges_e": {"Fe1": 1.2, "Cl2": -0.66, "Cl3": -0.66, "N4": -1.35}, "moments_muB": {"molecule": 4.0, "Fe1": 3.53, "Cl2": 0.18, "Cl3": 0.18}, "homo_lumo_gap_eV": {"r²SCAN+rVV10": 1.48, "HSE06-D3(BJ)": 3.34}, "positions_Å": "Fe1 7.73 10.35 8.76; Cl2 6.21 8.82 8.91; Cl3 8.04 12.46 9.05; N4 9.50 9.48 8.13; C5 10.60 10.23 7.96; C6 11.80 9.69 7.54; C7 11.87 8.32 7.29; C8 10.73 7.55 7.46; C9 9.56 8.16 7.88; H10 10.48 11.29 8.18; H11 12.66 10.33 7.42; H12 12.79 7.87 6.96; H13 10.74 6.48 7.28; H14 8.64 7.61 8.04"}, {"state": "FeCl₂", "formula": "FeCl₂", "bonded_neighbours_Å": {"Fe1": "Cl2 2.11, Cl3 2.11"}, "bader_charges_e": {"Fe1": 1.21, "Cl3": -0.6}, "moments_muB": {"molecule": 4.0, "Fe1": 3.66, "Cl2": 0.17, "Cl3": 0.17}}]}, "notes_on_the_results": {"doubts": ["In the surface without its Fe atom and 2 Cl two Fe atoms are only 2.65 Å apart, against 3.41 at the start, so they may have bonded.", "Against the bulk crystal the vacancy costs 0.25 eV in r²SCAN+rVV10 but 1.29 in HSE06-D3(BJ), so its form may be peculiar to the former."]}, "run_times": ["r²SCAN+rVV10 relaxation in our DFT code, with the learned potential PET-MAD choosing the steps, 8 runs (69 to 83 atoms): 390 to 2,919 s each on 16 vCPUs (AMD EPYC, Intel Xeon).", "r²SCAN+rVV10 single point in our DFT code, with a search for lower electronic states, 8 runs (69 to 83 atoms): 267 to 922 s each on 16 vCPUs (AMD EPYC, Intel Xeon).", "search for low forms with the learned potential PET-MAD and D3(BJ), 5 runs (69 to 83 atoms): 476 to 1,119 s each on 16 vCPUs (AMD EPYC, Intel Xeon).", "search for low forms with the learned potential PET-MAD and D3(BJ) (72 atoms): 801 s on 32 vCPUs (Intel Xeon).", "rev-vdW-DF2 single point in our DFT code, with a search for lower electronic states, 4 runs (69 to 83 atoms): 114 to 230 s each on 16 vCPUs (AMD EPYC).", "RPBE single point in our DFT code, with a search for lower electronic states, 4 runs (69 to 83 atoms): 156 to 311 s each on 16 vCPUs (AMD EPYC, Intel Xeon).", "HSE06-D3(BJ) single point in our DFT code, with a search for lower electronic states, 3 runs (69 to 72 atoms): 55 to 69 s each on one H200.", "anneals by molecular dynamics, and relaxations with a learned potential, and not DFT, 3 runs (69 to 83 atoms): 70 to 119 s each on one shared H100.", "HSE06-D3(BJ) single point in our DFT code, with a search for lower electronic states (83 atoms): 74 s on one H100.", "search for a molecule's low forms with the learned potential OrbMol-v2, 3 runs (3 to 14 atoms): 28 to 54 s each on 8 vCPUs (AMD EPYC, Intel Xeon).", "r²SCAN+rVV10 relaxation of a molecule in our DFT code, with the learned potential OrbMol-v2 choosing the steps, 3 runs (3 to 14 atoms): 60 to 427 s each on 16 vCPUs (AMD EPYC, Intel Xeon).", "r²SCAN+rVV10 single point of a molecule in our DFT code, with a search for lower electronic states, 2 runs (3 to 11 atoms): 71 to 74 s each on 8 vCPUs (AMD EPYC).", "rev-vdW-DF2 single point of a molecule in our DFT code, with a search for lower electronic states, 2 runs (3 to 11 atoms): 30 to 40 s each on 8 vCPUs (AMD EPYC).", "RPBE single point of a molecule in our DFT code, with a search for lower electronic states, 2 runs (3 to 11 atoms): 16 to 18 s each on 8 vCPUs (AMD EPYC).", "HSE06-D3(BJ) single point of a molecule in our DFT code, with a search for lower electronic states (11 atoms): 37 s on 8 vCPUs (AMD EPYC).", "ωB97M-V single point of a molecule in our DFT code, with a search for lower electronic states (11 atoms): 92 s on 8 vCPUs (AMD EPYC).", "r²SCAN+rVV10 single point of a molecule in our DFT code, with a search for lower electronic states (14 atoms): 249 s on 16 vCPUs (AMD EPYC 9755).", "rev-vdW-DF2 single point of a molecule in our DFT code, with a search for lower electronic states (14 atoms): 162 s on 16 vCPUs (Intel Xeon).", "RPBE single point of a molecule in our DFT code, with a search for lower electronic states (14 atoms): 71 s on 16 vCPUs (Intel Xeon Platinum 8488C).", "HSE06-D3(BJ) single point of a molecule in our DFT code, with a search for lower electronic states (14 atoms): 20 s on one H100.", "ωB97M-V single point of a molecule in our DFT code, with a search for lower electronic states, 2 runs (3 to 14 atoms): 23 to 41 s each on one H100.", "HSE06-D3(BJ) single point of a molecule in our DFT code, with a search for lower electronic states (3 atoms): 13 s on one H200.", "r²SCAN+rVV10 single point of the bulk crystal in our DFT code, with a search for lower electronic states (3 atoms): 26 s on 16 vCPUs (AMD EPYC).", "rev-vdW-DF2 single point of the bulk crystal in our DFT code, with a search for lower electronic states (3 atoms): 12 s on 16 vCPUs (AMD EPYC).", "RPBE single point of the bulk crystal in our DFT code, with a search for lower electronic states (3 atoms): 18 s on 16 vCPUs (AMD EPYC).", "HSE06-D3(BJ) single point of the bulk crystal in our DFT code, with a search for lower electronic states (3 atoms): 410 s on 16 vCPUs (AMD EPYC)."]}